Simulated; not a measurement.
{"formula": "Ba3MgGeN4", "space_group": "Pnna", "property": "surface energy and band edges", "of": {"face": "(0 0 1)", "termination": "3 Ba, with 2 N at 0.44 Å beneath it as cut"}, "method": {"name": "r²SCAN on a slab, with HSE06 for the band edges that are marked so", "program": "dft", "known_error": "In our tests on ten faces, ionisation energies were on average 0.4 eV off in HSE06 and 0.8 in r²SCAN, and up to 1.1 and 1.7 too low (MgO), and seven faces' affinities 0.3 and 0.4 eV off on average, and up to 0.9 and 1.2; the surface energy is untested."}, "notes": ["The band edges are the crystal's own, and leave out the face's states in the gap.", "The slab is bare and stoichiometric. A learned potential (PET-OMat) chose its cut and starting positions, from which r²SCAN relaxed it, with its middle held. A reconstruction may have been missed.", "The remaining notes are on the crystal's structure and ground state.", "The gap in r²SCAN is typically 20 to 30% too narrow, by our tests."], "caution": "Some of these results are doubtful; see the notes after them.", "values": {"surface_energy_J_per_m2": 0.72, "ionisation_energy_eV": 2.01, "electron_affinity_eV": 0.18, "ionisation_energy_hse06_eV": 2.36, "electron_affinity_hse06_eV": -0.02, "gap_at_face_eV": 1.07, "empty_surface_states_below_conduction_bottom_eV": 0.76, "tensile_surface_stress_averaged_over_directions_N_per_m": 1.2, "outer_atoms_move_out_from_slab_middle_A": {"Ba": {"least": -0.13, "greatest": -0.03}}}, "structure": {"cell": {"a": 6.217, "b": 10.576, "c": 10.141}, "sites": [["Ba", "4c", 0.25, 0, 0.0904], ["Ba", "8e", 0.1147, 0.1558, 0.41], ["Mg", "4d", 0.6618, 0.25, 0.25], ["Ge", "4c", 0.25, 0, 0.7666], ["N", "8e", 0.0282, 0.0838, 0.6661], ["N", "8e", 0.1315, 0.6352, 0.6334]], "relaxed_in": "r²SCAN", "starting_structure": "a calculated one from the Materials Project", "slab": {"atoms": 108, "thickness_A": 30.4, "surface_cell": {"a": 6.22, "b": 10.58, "gamma": 90.0}}}, "ground_state": {"method": "r²SCAN", "program": "dft", "energy_above_hull_meV_per_atom": 0, "magnetic_order": "none"}, "notes_on_the_results": {"notes": ["The lowest of the face's empty states lies only 0.94 eV under the vacuum level, and so may reach well outside the face.", "The cut breaks 12.2 Ba–N (2.76 to 2.78 Å) bonds per nm², besides 6.1 Ba–N (3.54 Å) contacts, for the two new faces together."]}, "run_times": {"this_property": ["The learned potential PET-OMat, first guess at the structure, which DFT may not use (36 atoms): 9 s on 4 vCPUs (AMD EPYC).", "The learned potential PET-OMat, screening and relaxations of candidate slabs, 4 runs: from 1.7 min (at most 128 atoms, 1 face) to 8.5 min (at most 128 atoms, 12 faces) on 16 vCPUs, summing to 20 min.", "r²SCAN relaxation in a fixed cell, 8 runs (cell with vacuum): from 24 s (72 atoms, 6 k-points, 6 steps) to 3.4 min (108 atoms, 6 k-points, 7 steps) on 16 vCPUs, summing to 10 min.", "r²SCAN single point, 14 runs: from 8 s (72 atoms, 2 k-points, cell with vacuum) to 2.3 min (108 atoms, 8 k-points, cell with vacuum) on 16 vCPUs, summing to 8.2 min.", "r²SCAN single point, 2 runs (36 atoms): 22 s (24 k-points) and 28 s (32 k-points) on 4 vCPUs (AMD EPYC).", "r²SCAN single point with band energies, 4 runs (108 atoms, cell with vacuum): from 2.4 min (8 k-points, bands at 17 k-points) to 4.6 min (9 k-points, bands at 14 k-points) on 16 vCPUs (Intel Xeon), summing to 14 min.", "r²SCAN single point with band energies, 2 runs (36 atoms, bands at 1 k-point): 20 s (12 k-points) and 23 s (16 k-points) on 4 vCPUs (AMD EPYC).", "HSE06 single point with band energies (36 atoms, 16 k-points, bands at 2 k-points): 36 s on 32 vCPUs (AMD EPYC).", "HSE06 single point, 4 runs (72 atoms, cell with vacuum): from 58 s (2 k-points) to 2.9 min (4 k-points) on 16 vCPUs, summing to 6.6 min.", "Together these used 16 vCPU-hours.", "These runs were for 4 cuts of its faces together."]}}